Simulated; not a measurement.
{"formula": "Sr2Pt3Au4", "space_group": "Fmmm", "property": "optical response and colour of a metal", "method": {"name": "r²SCAN", "program": "dft", "known_error": "In our tests on 21 metals, its reflectance near 633 nm missed the measured one by 4 percentage points in the median, but by 19 to 28 in copper, TiN and AuAl₂, and in an earlier test by 38 in VN."}, "notes": ["The spectrum is that of independent particles, without local fields or spin–orbit coupling. The free electrons' damping isn't calculated, but taken as 0.1 eV. The transitions between bands are smeared by 0.1 eV, and their lifetimes, which would smooth peaks and dips, are left out.", "A reflectance is a flat surface's at normal incidence, and the colour is that of its mirror reflection in daylight. They and ε are means over polarisations. The film is free-standing and has that mean ε, and the sunlight is AM1.5G. The sphere is far smaller than the wavelength, and a value for a range is a mean over photon energy.", "r²SCAN puts the filled d bands of Au too high, so any transitions from them begin too low, in a true metal by some tenths of an eV.", "The lowest plasmon is taken as the first energy at which ε₁ rises through zero with an ε₂ under 2, or under 5 if that zero is sharp."], "values": {"unscreened_plasma_energy_of_free_electrons_eV": 3.88, "least_unscreened_plasma_energy_over_polarisations_eV": 3.75, "polarisation_of_plasmon_and_onset": "none, as they are those of the mean ε", "lowest_plasmon_eV": null, "interband_onset_eV": null, "reflectance_percent": {"450 nm": 54, "550 nm": 56, "633 nm": 57, "650 nm": 57}, "permittivity_at_633_nm": {"ε1": -2.1, "ε2": 22}, "interband_ε2": {"0.5 eV": 21, "0.75 eV": 40, "1 eV": 34, "1.25 eV": 31, "1.5 eV": 24, "2 eV": 21, "3 eV": 10, "5 eV": 5.4}, "plasmonic_quality_−ε1/ε2_at_633_nm": 0.1, "colour_CIELAB": {"L*": 79, "a*": 1, "b*": 2, "C*": 2}, "sunlight_absorbed_by_an_opaque_piece_percent": 43, "daylight_through_a_10_nm_film_percent": 24, "width_of_hyperbolic_range_eV": 0.0, "absorption_of_a_small_sphere_in_water_um2_per_um3": {"400 to 700 nm": 17, "700 to 1350 nm": 5.0}, "mean_interband_ε2_from_800_to_2500_nm": 32}, "structure": {"cell": {"a": 5.498, "b": 9.447, "c": 13.953}, "sites": [["Sr", "8i", 0, 0, 0.3712], ["Pt", "4a", 0, 0, 0], ["Pt", "8e", 0.25, 0.25, 0], ["Au", "16m", 0, 0.1667, 0.1694]], "relaxed_in": "r²SCAN", "starting_structure": "a calculated one from the Alexandria database"}, "ground_state": {"method": "r²SCAN", "program": "dft", "energy_above_hull_meV_per_atom": 27, "magnetic_order": "none"}, "notes_on_the_results": {"notes": ["The free electrons' plasma energy is 3.88 eV (3.8 along a, 3.9 along b and 4.0 along c). The mean ε₁ first rises through zero at 0.55 eV, but with an ε₂ of 34 that is too damped to count as a plasmon. The mean ε has no plasmon up to 24 eV.", "Up to 8 eV, the mean ε₂ of the transitions between bands has a local peak of 40 at 0.8 eV. It is already over 1 at 0.3 eV, the lowest energy that is looked at, so no onset is given.", "At 633 nm, by axis, ε is −1.3 + 21i along a, 2.5 + 19i along b and −7.6 + 24i along c. Depending on the polarisation, it reflects 56% along a, 51% along b and 63% along c, a contrast of 12 points.", "The absorption of a small sphere of it in water has no strong, clear peak between 0.5 and 5 eV, but rises to 69 μm² per μm³ by 5 eV. The sphere's plasmon needs ε₁ near −3.5 and a small ε₂.", "From 3.78 eV to 5.67 eV, ε₁ is negative for one polarisation and positive for another, and that is the widest of several such stretches. But to count as hyperbolic it has to be larger in size than ε₂ in both, and no such range is 0.05 eV wide. Within that stretch it comes nearest at 4.68 eV, where ε is 0.66 + 5.8i along a, −0.62 + 7.1i along b and −0.94 + 4.6i along c."]}, "run_times": {"this_property": ["r²SCAN single point with independent-particle optics (9 atoms, 375 k-points, 154 bands, k·p interpolation between the k-points): 2.5 min on 4 vCPUs (AMD EPYC)."]}}